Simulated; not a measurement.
{"formula": "LaNiO2(O2)", "space_group": "P-1", "property": "magnetic ground state among collinear orders", "method": {"name": "r²SCAN+U (U = 2.4 eV on Ni)", "program": "dft", "known_error": "On oxides and halides with a U in our tests, it told rightly whether a magnet has a net moment or is an antiferromagnet in 158 of 184, missed measured ordered moments by 0.3 μB on average, and gave an order to 10 of 11 that really have none. Its competing phases and elements may have used one too. Put on one zero, their energies agreed within 0.13 meV per atom in nine of ten, but about one magnetic run in fifty ended in another state."}, "notes": ["The moments are spins alone, and a site's is that within a sphere whose radius is about 0.4 of its atom's shortest bond.", "A label such as O1 counts that element's sites, in the structure's order.", "In our tests on oxides, the gap in r²SCAN with a U missed measured ones by 0.5 eV on average, and was about as often too wide as too narrow."], "caution": "Some of these results are doubtful; see the notes after them.", "values": {"magnetic_order": "antiferromagnetic", "kind_of_order_is_decided_in_this_method": true, "net_moment_μB_per_formula_unit": 0.0, "site_moments_μB": {"Ni": [0.92, -0.92], "O1": [0.04, -0.04], "O2": [0.05, -0.05]}, "list_of_orders": [{"order": "the ground state's order (spins opposed in all of the Ni–Ni pairs at 3.98 Å, all at 4.02 Å and all at 5.73 Å)", "energy_meV_per_magnetic_atom": -5.0}, {"order": "spins opposed in all of the Ni–Ni pairs at 3.98 Å, all at 4.02 Å and none at 5.73 Å", "energy_meV_per_magnetic_atom": -3.3}, {"order": "spins opposed in all of the Ni–Ni pairs at 3.98 Å, none at 4.02 Å and none at 5.73 Å", "energy_meV_per_magnetic_atom": -3.0}, {"order": "spins opposed in none of the Ni–Ni pairs at 3.98 Å, none at 4.02 Å and all at 5.73 Å", "energy_meV_per_magnetic_atom": -2.5}, {"order": "parallel spins", "energy_meV_per_magnetic_atom": 0}]}, "structure": {"cell": {"a": 3.977, "b": 4.021, "c": 5.732, "alpha": 72.42, "beta": 74.47, "gamma": 63.64}, "sites": [["La", "1a", 0, 0, 0], ["Ni", "1h", 0.5, 0.5, 0.5], ["O", "2i", 0.0032, 0.1676, 0.5211], ["O", "2i", 0.382, 0.3886, 0.8322]], "relaxed_in": "r²SCAN+U (U = 2.4 eV on Ni)", "starting_structure": "a calculated one from the Alexandria database"}, "ground_state": {"method": "r²SCAN+U", "program": "dft", "energy_above_hull_meV_per_atom": 169}, "notes_on_the_results": {"notes": ["By their coarse meshes of k-points, the list's energies can be several meV off.", "Spins are opposed in all of the Ni–Ni pairs at 3.98 Å and in all at 4.02 Å. The spins form alternating (111) layers, 3.3 Å apart.", "This is the lowest state found from nine collinear starts. The list's distances and energies, per Ni, are from rougher runs with fewer k-points, on the structure relaxed from parallel spins. With the full k-points, and relaxed only where that promised a gain, this state lies 5.0 meV per Ni below parallel spins. Relaxing this order promised next to no gain, so its structure is the one to which the parallel start relaxed. The list leaves out further states, from −2.2 up.", "The electrons with a U may settle in several states, and this is the lowest that a search found in this cell."]}}